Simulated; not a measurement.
{"molecule": "In(NCO)2", "what": "The cross section and rate for the ionisation of bis(isocyanato)indium by electrons, with its polarisability, in the gas", "formula": "C2InN2O2", "ligands": {"NCO": "isocyanato"}, "about": "Each species is calculated as one molecule in vacuum, in its lowest form found. Molecules are chosen to fill series, and some have never been made.", "series": ["The ions of M(NCO)2, in the gas", "The ions of InX2, in the gas", "The ions of InMe₂₋ₙ(NCO)ₙ, in the gas", "The ions of In(NCO)ₙ, in the gas"], "method": {"structure": "The lowest form found of the neutral, a doublet, from starts that the learned potential OrbMol-v2 proposed. It was relaxed in ωB97X-D3(BJ), in PySCF.", "cross_section": "The binary-encounter-Bethe (BEB) model of Kim and Rudd (Phys. Rev. A 50, 3954), a formula with no fitted constant, on the binding and kinetic energies of Hartree–Fock orbitals from PySCF 2.15.1. Those are in def2-TZVP. The level with the largest share (99%) of the orbital that ωB97X-D3(BJ)'s ion lacks is moved to ωB97M-V's vertical ionisation energy, as is any that lies above that, and the others keep Hartree–Fock's energies, which are often too deep. The rates depend strongly on those levels, so they're rougher than the peak. It's the total over all the ions that a collision gives, but leaves out excitation followed by autoionisation. Orbitals of like energies are listed together. Atoms beyond Ne have that basis uncontracted, and SBKJC core potentials, after Huo and Kim (Chem. Phys. Lett. 319, 576). Ionisation from those cores is left out.", "on_G₀W₀'s_levels": "The same sum, on ωB97X-D3(BJ)'s orbitals in that basis, with their binding energies from PySCF's G₀W₀ (density-fitted, by analytic continuation), and with no level moved. Each estimates a band of the photoelectron spectrum, without spin–orbit coupling, though beyond about 20 eV a real band often breaks up into satellites. Levels that DFT puts deeper than 40 eV only keep DFT's energies, and are marked so. A level's make-up is Löwdin's, in the free atoms' orbitals. Each spin has levels of its own, which only roughly stand for the ion's multiplets.", "dipole_and_polarisability": "ωB97M-V without its VV10 term, in PySCF, with all electrons in x2c-TZVPPall and diffuse functions. The polarisability is the electronic part alone, from the dipole in small static fields."}, "checks_against_measurements": ["On 13 measured peak cross sections of main-group molecules (etchants, CO2 and halides of Si, Ga, Ge and Sn), BEB on Hartree–Fock's levels is off by a mean of 1.54 Å² (20.6%), and it misses the limits that were set beforehand (20% in values, 50% in their differences, and 85% of those with the right sign). Its mean signed error is -9.8%, and its largest is 3.71 Å². Its differences between related molecules are 38% off, and 10 of the 11 that are clearly not zero have the right sign. On those 13, BEB on G₀W₀'s levels is off by 22.7%, and misses the limits too. On 7 more (alcohols, oxides of nitrogen and C2H2), which are too few to judge, the two are off by 12.5% and 20.6%, or 16.1% and 19.5% with a rough value for SiMe4.", "The rates, and the cross sections away from the peak, aren't checked.", "On 240 measured photoelectron bands up to 20 eV, of 50 small closed-shell molecules with no metal (matched in order), G₀W₀ is off by a mean of 0.24 eV (1.6%) and at most 1.0 eV, which passes the limit of 3% that was set beforehand. On 58 measured first bands of closed shells, many with heavy atoms, G₀W₀ is off by a mean of 0.15 eV (1.3%) and at most 0.5 eV, which passes the limit of 3% that was set beforehand. Radicals' aren't checked.", "On 16 measured polarisabilities (of hydrides, halides, three metallocenes and OsO4), ωB97M-V is off by a mean of 0.31 Å³ (3.6%), which passes the limit of 6% that was set beforehand, as do its trends. It had no case like this one, so this counts as unchecked."], "vertical_ionisation_energy_eV": {"ωB97M-V": 9.09, "PBE0-D3(BJ)": 8.99, "r²SCAN-D4": 8.92, "B2GP-PLYP-D3(BJ)": 9.01, "CCSD(T)": 9.02}, "Hartree–Fock_orbitals_[binding_eV,kinetic_eV,electrons]": [[9.7, 31.7, 1, "moved to the ionisation energy"], [11.9, 49.9, 3], [12.2, 48.4, 3], [12.4, 50.5, 1], [13.1, 43.5, 1], [17.0, 57.0, 2], [17.4, 47.0, 7], [17.8, 50.0, 1], [18.9, 54.1, 2], [20.0, 69.1, 3], [20.4, 60.5, 1], [29.6, 121.1, 10], [33.6, 60.4, 4], [39.6, 74.9, 4], [99.1, 89.6, 6], [146.3, 59.7, 2], [309.9, 435.9, 4], [423.9, 601.9, 4], [560.6, 794.4, 4]], "BEB_cross_section_Å²": {"10 eV": 0.0756, "12 eV": 0.257, "15 eV": 1.19, "20 eV": 3.0, "30 eV": 6.42, "50 eV": 9.97, "70 eV": 11.2, "100 eV": 11.5, "200 eV": 9.96, "500 eV": 6.31, "1000 eV": 3.96}, "its_peak": {"eV": 93, "Å²": 11.5}, "BEB_rate_coefficient_for_Maxwellian_electrons_m³_per_s": {"kT = 2 eV": {"value": 2e-16, "with_the_methods'_highest_and_lowest_ionisation_energies": [2e-16, 2.1e-16]}, "kT = 3 eV": {"value": 1.6e-15, "with_the_methods'_highest_and_lowest_ionisation_energies": [1.6e-15, 1.7e-15]}, "kT = 5 eV": {"value": 1.1e-14, "with_the_methods'_highest_and_lowest_ionisation_energies": [1.1e-14, 1.2e-14]}, "kT = 10 eV": {"value": 6.5e-14, "with_the_methods'_highest_and_lowest_ionisation_energies": [6.5e-14, 6.6e-14]}}, "on_G₀W₀'s_levels": {"G₀W₀_levels_[binding_eV,kinetic_eV,electrons,make-up]": [[9.3, 37.6, 1, "40% In 5s, 24% N 2p"], [11.0, 53.5, 3, "58% N 2p, 38% O 2p"], [11.4, 51.8, 4, "54% N 2p, 37% O 2p"], [12.0, 45.8, 1, "38% N 2p, 29% O 2p"], [15.0, 60.0, 2, "50% N 2p"], [15.7, 46.8, 7, "41% O 2p, 36% C 2p"], [16.0, 47.9, 1, "34% O 2p, 32% C 2p"], [16.9, 63.1, 2, "54% O 2p"], [17.4, 72.7, 2, "60% O 2p, 22% O 2s"], [17.8, 53.1, 2, "38% N 2p"], [25.9, 119.4, 10, "97% In 4d"], [28.5, 61.9, 4, "44% N 2s, 26% C 2p"], [33.7, 76.1, 4, "55% O 2s"], [86.5, 89.8, 6, "100% In 4p", "DFT's"], [129.7, 60.5, 2, "99% In 4s", "DFT's"], [283.2, 435.2, 4, "99% C 1s", "DFT's"], [392.6, 601.3, 4, "100% N 1s", "DFT's"], [524.1, 793.7, 4, "100% O 1s", "DFT's"]], "BEB_cross_section_Å²": {"10 eV": 0.0515, "12 eV": 0.404, "15 eV": 1.5, "20 eV": 3.96, "30 eV": 7.87, "50 eV": 11.8, "70 eV": 13.1, "100 eV": 13.4, "200 eV": 11.4, "500 eV": 7.18, "1000 eV": 4.48}, "its_peak": {"eV": 90, "Å²": 13.4}, "BEB_rate_coefficient_for_Maxwellian_electrons_m³_per_s": {"kT = 2 eV": 2.5e-16, "kT = 3 eV": 2.1e-15, "kT = 5 eV": 1.4e-14, "kT = 10 eV": 8e-14}, "agreement": "Its first level, at 9.27 eV, is 2% above ωB97M-V's vertical ionisation energy. Its peak is 16% above that on Hartree–Fock's levels, and its rate at kT = 3 eV is 28% above theirs."}, "in_ωB97M-V": {"dipole_moment_D": 2.51, "mean_polarisability_Å³": 13.0}, "atoms_in_ωB97X-D3(BJ)_Å": "In 0.000 0.000 0.000; O 0.833 1.953 3.498; C 0.879 1.169 2.631; N 0.975 0.329 1.768; O 0.105 -2.841 -2.941; C 0.361 -2.252 -1.964; N 0.671 -1.688 -0.942", "run_times": ["ωB97X-D3(BJ) relaxations of a neutral species, with its vibrations, and its single points in four functionals and with spin–orbit coupling, and its ions at that structure, its Hartree–Fock orbitals and its dipole in small fields, in PySCF (7 atoms): 494 s on 8 vCPUs (Intel Xeon).", "ωB97X-D3(BJ) single points of a neutral and its cation, with the neutral's Hartree–Fock orbitals and G0W0 levels, in PySCF (7 atoms): 71 s on 4 vCPUs (AMD EPYC)."]}